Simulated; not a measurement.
{"material": "amorphous SiO₂/largely crystalline HfO₂ with an oxide layer of 50% B and 50% Ca", "family": "dipole layers between amorphous silica and largely crystalline hafnia", "design": {"dopant": "Ca", "codopant": "B", "share": 50}, "added_cations_1e14_per_cm2": {"B": 3.63, "Ca": 3.63}, "method": "Learned potentials made this structure. NEP89 quenched the two films, and PET-MAD relaxed them, and then, with every mass set to 25 u, melted the middle of the stack at 5000 K, held it at 3200 K for 4.5 ps, cooled it to 1400 K in 9 ps and then to 100 K, and relaxed it. r²SCAN at 500 eV (PAW, Γ point, dipole correction) then relaxed it for up to 12 steps, towards 0.12 eV/Å. Atoms tagged 0 stayed where the potentials put them, and those tagged 2 moved as one body. The undoped stacks' and crystalline oxides' values were calculated beforehand in the DFT code, with the same PAW files. A threshold shift is the vacuum step of a blank, which is the same stack with a layer of HfO₂, less this stack's.", "check_against_measurements": "This method missed its check: for six elements, differences between mean shifts were 0.32 V off, where 0.25 was allowed and predicting no change gives 0.44. That supports a large change's direction, and not its size. The other quantities are unchecked. No measured shift was compared for B. No measured shift was compared for Ca.", "limits": "There is no silicon channel, gate metal or fixed charge, and the layer was put at the interface by hand. The potentials have no explicit long-range electrostatics. PET-MAD's energies favour large dipoles more than r²SCAN's do, so it probably exaggerates differences between layers. The slab's free faces can set its gap. The melt's height is fixed by an assumed volume for each oxide, which the added thickness mostly repeats.", "note": "This is one small glass. Its step scatters from glass to glass by 0.6 to 1.2 V, depending on the layer, so only the mean of many is a prediction. A state's shares are as the DFT code divides it among the atoms, and another division would give other shares.", "zero_of_the_shifts": "The blank only adds HfO₂ to HfO₂, which should shift nothing, yet its vacuum step lies 0.26 ± 0.05 V from that of the stack with no layer, for an unknown cause. So the zero of these shifts is unsure by about that much, and those from the blank were mostly more negative than the measured ones.", "threshold_shift_of_all_cells_V": {"mean": -0.657, "standard_error": 0.076, "cells": 128, "mean_from_the_stack_with_no_layer": -0.392}, "r2SCAN": {"vacuum_step_hafnia_less_silica_eV": -0.943, "slab_gap_eV": 3.804, "highest_filled_state_shares": {"Si": 0.0, "O": 0.94, "Hf": 0.05, "Ca": 0.0, "B": 0.0}, "lowest_empty_state_shares": {"Si": 0.0, "O": 0.39, "Hf": 0.6, "Ca": 0.0, "B": 0.0}, "threshold_shift_V": -1.079, "largest_force_left_eV_per_angstrom": 0.092, "dopants": {"B": {"effective_coordination_number": 2.93, "oxygen_bond_angstrom": 1.373, "share_of_its_oxygens_on_Si": 0.09, "share_of_its_oxygens_on_Hf": 0.64}, "Ca": {"effective_coordination_number": 4.73, "oxygen_bond_angstrom": 2.342, "share_of_its_oxygens_on_Si": 0.33, "share_of_its_oxygens_on_Hf": 0.67}}, "Si_O_Si_bridges": 44, "oxygens_on_one_Si": 8, "O_O_bonds": 0}, "structure_from_the_learned_potentials": {"cell_angstrom": [10.5, 10.5, 29.0], "elements": "Si O Si O Si O Si Si O O O Si O Si O O O Si O O O O Si O Si O O O O Si O O O O O O Si Si Si Si Si O O O O O Si O O O O O O O O O Si O O O Si Si O O O Si O Si O O Si Si O O Hf Hf O O Hf O Hf O O O O Hf Hf O Hf O Hf O O Hf O O O O O Hf O Hf O O O O Hf O O O O Hf O O Hf O O Hf Hf O O Hf O Hf Hf O Hf O O O Hf O O O Hf O O O O O O Hf Hf O O Ca B O Ca B O O O O O O O Ca Ca B B O", "tags": "010100001111110111111101100110010010111010000111100000100001010011010010121221122121122112221112211121211111221211112211122212121221221222121222111111111111111111", "positions_angstrom": [[3.743, 9.258, 7.434], [5.829, 3.47, 10.889], [0.996, 9.025, 6.592], [3.864, 1.817, 11.216], [5.669, 6.847, 7.6], [3.729, 0.395, 7.647], [1.188, 6.043, 6.273], [9.689, 3.949, 6.042], [8.249, 8.773, 12.787], [1.89, 8.282, 12.569], [7.696, 3.733, 12.646], [8.655, 1.457, 9.51], [1.188, 7.45, 10.219], [1.764, 4.304, 10.994], [6.398, 7.084, 9.025], [8.052, 6.29, 13.707], [4.39, 4.496, 16.33], [7.9, 4.713, 13.981], [0.457, 4.52, 10.014], [8.555, 0.352, 10.71], [6.55, 4.49, 14.816], [1.662, 2.986, 11.959], [3.985, 4.706, 6.394], [9.154, 4.117, 14.808], [2.806, 1.919, 12.49], [5.349, 4.508, 5.468], [6.988, 3.467, 7.302], [8.437, 2.96, 10.215], [2.021, 0.499, 12.849], [10.188, 5.199, 8.707], [9.614, 4.097, 7.669], [10.356, 9.658, 11.872], [8.946, 6.193, 8.992], [3.477, 3.138, 6.633], [1.879, 5.619, 11.952], [4.702, 2.614, 8.714], [4.44, 6.083, 16.612], [9.119, 7.507, 13.453], [4.392, 3.013, 10.237], [4.295, 1.884, 7.33], [7.393, 3.931, 11.047], [2.595, 9.152, 6.285], [4.532, 5.652, 7.645], [8.241, 4.316, 5.336], [0.747, 9.041, 8.203], [3.204, 4.138, 10.22], [1.142, 7.041, 11.798], [8.322, 8.252, 10.344], [10.108, 6.905, 12.275], [8.18, 1.117, 6.298], [0.695, 7.567, 5.926], [9.844, 1.242, 8.307], [0.072, 10.287, 6.104], [0.232, 5.026, 5.455], [1.923, 9.977, 10.467], [2.716, 5.594, 5.869], [6.854, 4.629, 6.151], [5.634, 1.477, 6.518], [7.288, 1.22, 8.709], [6.407, 0.226, 14.205], [9.772, 1.103, 6.656], [8.835, 9.392, 11.394], [5.046, 8.304, 7.097], [3.22, 8.6, 8.827], [7.458, 5.541, 10.849], [7.758, 6.808, 9.854], [6.85, 6.189, 6.66], [1.745, 8.749, 9.43], [0.929, 5.877, 7.884], [10.278, 2.436, 5.858], [1.448, 9.761, 11.997], [7.044, 1.832, 7.213], [9.894, 7.825, 14.788], [2.982, 3.095, 21.651], [5.176, 10.113, 19.124], [1.733, 6.587, 23.237], [5.836, 4.841, 23.661], [5.515, 10.472, 17.223], [1.654, 10.016, 19.638], [0.586, 4.838, 23.664], [1.733, 3.089, 23.237], [1.724, 1.606, 19.816], [8.231, 3.088, 21.652], [8.159, 9.408, 17.533], [1.008, 2.397, 15.684], [9.645, 8.337, 22.133], [6.983, 3.089, 23.238], [5.532, 3.06, 18.472], [3.588, 3.051, 19.299], [0.589, 8.338, 23.658], [4.395, 8.341, 22.133], [5.51, 10.091, 21.848], [4.308, 4.959, 19.996], [7.438, 2.964, 19.625], [7.142, 2.209, 15.906], [0.588, 1.339, 23.66], [8.23, 6.592, 21.651], [9.372, 1.683, 19.976], [1.935, 4.523, 19.469], [6.419, 6.628, 19.573], [3.029, 4.842, 23.61], [10.032, 6.686, 19.251], [0.259, 6.586, 21.848], [3.177, 9.944, 18.561], [1.482, 7.858, 19.616], [10.497, 10.328, 18.395], [8.418, 10.024, 19.395], [6.735, 8.792, 19.651], [0.261, 3.089, 21.847], [2.98, 10.088, 21.65], [9.351, 0.818, 16.479], [9.646, 4.837, 22.134], [9.56, 8.486, 20.106], [0.888, 10.051, 16.225], [9.391, 2.818, 16.266], [0.361, 3.31, 17.636], [8.28, 1.343, 23.609], [1.732, 10.088, 23.235], [7.198, 0.106, 16.234], [10.473, 6.759, 17.415], [8.148, 6.709, 18.66], [9.646, 1.34, 22.134], [5.838, 1.339, 23.663], [6.982, 6.59, 23.236], [0.45, 3.129, 19.644], [3.03, 8.339, 23.608], [2.953, 6.496, 19.479], [3.03, 1.341, 23.603], [4.442, 7.908, 19.895], [8.277, 4.84, 23.606], [4.395, 4.84, 22.134], [9.773, 4.767, 20.05], [8.281, 8.34, 23.61], [8.23, 10.091, 21.652], [6.247, 3.88, 16.801], [5.509, 3.09, 21.849], [2.98, 6.59, 21.651], [5.838, 8.342, 23.66], [4.385, 1.324, 20.062], [0.257, 10.088, 21.848], [6.894, 4.783, 20.081], [4.398, 1.339, 22.132], [6.984, 10.09, 23.239], [5.509, 6.591, 21.846], [6.92, 0.939, 19.39], [8.368, 7.378, 16.491], [1.482, 2.795, 16.884], [5.114, 8.728, 13.777], [5.88, 2.353, 13.751], [10.434, 0.019, 17.005], [3.219, 8.914, 15.198], [8.174, 3.573, 17.801], [3.174, 6.618, 17.473], [3.653, 2.174, 13.813], [7.007, 8.79, 15.257], [2.694, 2.602, 17.452], [5.851, 6.113, 17.543], [2.727, 0.626, 15.472], [1.369, 7.861, 16.049], [4.255, 8.207, 14.757], [6.207, 9.358, 14.289], [4.565, 6.938, 15.246]]}, "structure_after_r2SCAN": {"cell_angstrom": [10.5, 10.5, 29.0], "elements": "Si O Si O Si O Si Si O O O Si O Si O O O Si O O O O Si O Si O O O O Si O O O O O O Si Si Si Si Si O O O O O Si O O O O O O O O O Si O O O Si Si O O O Si O Si O O Si Si O O Hf Hf O O Hf O Hf O O O O Hf Hf O Hf O Hf O O Hf O O O O O Hf O Hf O O O O Hf O O O O Hf O O Hf O O Hf Hf O O Hf O Hf Hf O Hf O O O Hf O O O Hf O O O O O O Hf Hf O O Ca B O Ca B O O O O O O O Ca Ca B B O", "tags": "010100001111110111111101100110010010111010000111100000100001010011010010121221122121122112221112211121211111221211112211122212121221221222121222111111111111111111", "positions_angstrom": [[3.743, 9.258, 7.434], [5.786, 3.525, 10.851], [0.996, 9.025, 6.592], [3.84, 1.91, 11.303], [5.669, 6.847, 7.6], [3.729, 0.395, 7.647], [1.188, 6.043, 6.273], [9.689, 3.949, 6.042], [8.188, 8.891, 12.772], [1.874, 8.337, 12.579], [7.549, 3.807, 12.678], [8.647, 1.484, 9.512], [1.147, 7.49, 10.246], [1.733, 4.357, 10.996], [6.398, 7.084, 9.025], [7.839, 6.419, 13.534], [4.031, 4.805, 16.274], [7.649, 4.885, 13.956], [0.429, 4.539, 10.015], [8.548, 0.38, 10.691], [6.269, 4.719, 14.754], [1.589, 3.048, 11.946], [3.985, 4.706, 6.394], [8.872, 4.362, 14.861], [2.706, 1.993, 12.529], [5.349, 4.508, 5.468], [6.988, 3.467, 7.302], [8.402, 2.973, 10.243], [1.92, 0.577, 12.818], [10.188, 5.199, 8.707], [9.614, 4.097, 7.669], [10.344, 9.664, 11.815], [8.946, 6.193, 8.992], [3.477, 3.138, 6.633], [1.834, 5.671, 11.95], [4.702, 2.614, 8.714], [4.074, 6.383, 16.616], [8.972, 7.589, 13.453], [4.351, 3.044, 10.236], [4.295, 1.884, 7.33], [7.348, 3.955, 11.058], [2.595, 9.152, 6.285], [4.532, 5.652, 7.645], [8.241, 4.316, 5.336], [0.747, 9.041, 8.203], [3.158, 4.164, 10.196], [1.095, 7.099, 11.837], [8.322, 8.256, 10.349], [10.076, 6.983, 12.369], [8.18, 1.117, 6.298], [0.695, 7.567, 5.926], [9.844, 1.242, 8.307], [0.072, 10.287, 6.104], [0.232, 5.026, 5.455], [1.936, 9.999, 10.46], [2.716, 5.594, 5.869], [6.854, 4.629, 6.151], [5.634, 1.477, 6.518], [7.288, 1.22, 8.709], [6.192, 0.453, 14.178], [9.772, 1.103, 6.656], [8.811, 9.429, 11.378], [5.046, 8.304, 7.097], [3.22, 8.6, 8.827], [7.453, 5.552, 10.834], [7.761, 6.817, 9.854], [6.85, 6.189, 6.66], [1.742, 8.76, 9.44], [0.929, 5.877, 7.884], [10.278, 2.436, 5.858], [1.427, 9.804, 11.986], [7.044, 1.832, 7.213], [9.606, 7.895, 14.857], [2.499, 3.452, 21.686], [4.76, 10.478, 19.132], [1.25, 6.944, 23.273], [5.353, 5.199, 23.697], [5.106, 10.768, 17.208], [1.244, 10.375, 19.684], [0.104, 5.195, 23.699], [1.251, 3.447, 23.273], [1.291, 1.952, 19.867], [7.748, 3.446, 21.687], [7.765, 9.686, 17.577], [0.619, 2.639, 15.752], [9.162, 8.695, 22.169], [6.5, 3.447, 23.273], [5.119, 3.423, 18.477], [3.184, 3.415, 19.329], [0.106, 8.695, 23.693], [3.913, 8.699, 22.168], [5.027, 10.448, 21.883], [3.878, 5.337, 20.025], [7.018, 3.326, 19.637], [6.764, 2.456, 15.925], [0.105, 1.697, 23.696], [7.747, 6.95, 21.686], [8.916, 2.055, 20.0], [1.508, 4.869, 19.482], [5.973, 6.955, 19.609], [2.546, 5.2, 23.645], [9.586, 7.024, 19.331], [-0.224, 6.943, 21.883], [2.744, 10.325, 18.568], [1.05, 8.226, 19.667], [10.073, 10.67, 18.452], [7.988, 10.372, 19.429], [6.282, 9.158, 19.66], [-0.222, 3.447, 21.883], [2.497, 10.446, 21.685], [8.958, 1.067, 16.499], [9.163, 5.195, 22.17], [9.1, 8.836, 20.15], [0.499, 10.295, 16.303], [9.001, 3.063, 16.318], [-0.052, 3.578, 17.691], [7.797, 1.7, 23.644], [1.249, 10.445, 23.27], [6.826, 0.353, 16.256], [10.096, 7.075, 17.524], [7.715, 7.053, 18.723], [9.163, 1.698, 22.169], [5.355, 1.697, 23.698], [6.499, 6.948, 23.272], [0.038, 3.48, 19.702], [2.547, 8.697, 23.643], [2.506, 6.854, 19.501], [2.547, 1.699, 23.638], [3.986, 8.252, 19.921], [7.794, 5.198, 23.641], [3.913, 5.198, 22.17], [9.314, 5.095, 20.087], [7.798, 8.698, 23.645], [7.747, 10.449, 21.688], [5.852, 4.148, 16.77], [5.026, 3.448, 21.884], [2.498, 6.948, 21.686], [5.356, 8.7, 23.696], [3.953, 1.688, 20.09], [-0.226, 10.446, 21.883], [6.454, 5.126, 20.126], [3.915, 1.697, 22.167], [6.501, 10.447, 23.274], [5.026, 6.949, 21.882], [6.488, 1.287, 19.358], [8.002, 7.64, 16.55], [1.07, 3.077, 16.942], [4.74, 9.063, 13.814], [5.651, 2.551, 13.725], [10.037, 0.288, 17.059], [2.845, 9.21, 15.25], [7.75, 3.912, 17.796], [2.805, 6.895, 17.496], [3.445, 2.3, 13.899], [6.656, 9.014, 15.279], [2.296, 2.924, 17.501], [5.471, 6.402, 17.544], [2.421, 0.888, 15.694], [1.016, 8.103, 16.112], [3.884, 8.52, 14.791], [5.886, 9.609, 14.305], [4.203, 7.248, 15.262]]}, "run_times": ["melt and quench of 2 cells with the learned potential PET-MAD, 64 runs (162 atoms): 2,116 to 6,489 s each on 4 vCPUs (AMD EPYC, Intel Xeon).", "r²SCAN relaxation, 128 runs (162 atoms): 113 to 1,052 s each on 16 vCPUs (AMD EPYC, Intel Xeon).", "HSE06 single point, 4 runs (162 atoms): 430 to 796 s each on 16 vCPUs (AMD EPYC, Intel Xeon)."]}